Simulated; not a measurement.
{"formula": "K3Ca2PaS6", "space_group": "C2/m", "property": "spin–orbit splittings at the band edges", "method": {"name": "r²SCAN with spin–orbit coupling", "program": "dft", "known_error": "In our tests on 11 semiconductors with no atom heavier than tellurium, r²SCAN's split-off energies were typically 5% under the measured ones (in Carrier and Wei, arXiv:cond-mat/0403409), while its gaps are usually too narrow, and its spin splittings have had only one test against measurement (Sakano et al., arXiv:1205.3005)."}, "notes": ["The bands, and so the gap, were made self-consistent with spin–orbit coupling, with no atom moved.", "The crystal has an inversion, which with time reversal keeps every level twofold, so no band's spins are split.", "Coordinates of k are in the reciprocal axes of the conventional cell.", "The remaining notes are on the crystal's structure and ground state.", "Few compounds of Pa have been made, so a missing competing phase is likelier than usual.", "The gap in r²SCAN+rVV10 is typically 20 to 30% too narrow, by our tests.", "With spin–orbit coupling a gap in r²SCAN+rVV10 is usually too narrow, so it needn't be nearer the real one than the gap without."], "structure": {"cell": {"a": 7.068, "b": 12.234, "c": 7.612, "beta": 108.01}, "sites": [["K", "2a", 0, 0, 0], ["K", "4g", 0, 0.3278, 0], ["Ca", "4h", 0, 0.1662, 0.5], ["Pa", "2d", 0, 0.5, 0.5], ["S", "4i", 0.2558, 0, 0.7059], ["S", "8j", 0.2253, 0.3429, 0.7048]], "relaxed_in": "r²SCAN+rVV10", "starting_structure": "a calculated one from the Alexandria database"}, "values": {"r²SCAN_gap_without_the_coupling_eV": 2.47, "r²SCAN_gap_with_the_coupling_eV": 2.36, "valence_top_at": "near k = (0.5, 0.42, −0.42)", "conduction_bottom_at": "zone-boundary point k = (0, 1, 0.5)", "valence_spin_splitting_meV": 0, "valence_spin_splitting_coefficient_α_eV_Å": 0, "conduction_spin_splitting_meV": 0, "conduction_spin_splitting_coefficient_α_eV_Å": 0}, "ground_state": {"method": "r²SCAN+rVV10", "program": "dft", "energy_above_hull_meV_per_atom": 0, "magnetic_order": "none"}, "notes_on_the_results": {"notes": ["Without the coupling, neither edge is a threefold level that lies clear of the other bands, so no split-off energy is given."]}, "run_times": {"this_property": ["r²SCAN single point, 2 runs (12 atoms): 12 s (32 k-points) and 27 s (135 k-points) on 4 vCPUs (AMD EPYC).", "r²SCAN single point with band energies (12 atoms, 32 k-points, bands at 77 k-points): 7 s on 16 vCPUs (AMD EPYC).", "r²SCAN single point with band energies, 2 runs (12 atoms, 32 k-points): 15 s (bands at 10 k-points) and 18 s (bands at 26 k-points) on 4 vCPUs.", "r²SCAN+SOC single point with band energies (12 atoms, 32 k-points, with a search for the band edges over many further k-points): 14 s on 16 vCPUs (AMD EPYC).", "Together these used 10 vCPU-minutes."]}}